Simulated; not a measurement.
{"formula": "Ca4AuGa", "space_group": "C2/c", "property": "optical response and colour of a metal", "method": {"name": "r²SCAN", "program": "dft", "known_error": "In our tests on 21 metals, its reflectance near 633 nm missed the measured one by 4 percentage points in the median, but by 19 to 28 in copper, TiN and AuAl₂, and in an earlier test by 38 in VN."}, "notes": ["The spectrum is that of independent particles, without local fields or spin–orbit coupling. The free electrons' damping isn't calculated, but taken as 0.1 eV. The transitions between bands are smeared by 0.1 eV, and their lifetimes, which would smooth peaks and dips, are left out.", "A reflectance is a flat surface's at normal incidence, and the colour is that of its mirror reflection in daylight. They and ε are means over polarisations. The film is free-standing and has that mean ε, and the sunlight is AM1.5G. The sphere is far smaller than the wavelength, and a value for a range is a mean over photon energy.", "The lowest plasmon is taken as the first energy at which ε₁ rises through zero with an ε₂ under 2, or under 5 if that zero is sharp. The strongest peak of energy loss can lie far higher. Over 8 eV ε₁ often grazes zero, so the plasmon can be many eV wide, and another zero could have counted. Its energy hasn't been tested against measurement."], "structure": {"cell": {"a": 9.508, "b": 13.983, "c": 6.817, "beta": 124.36}, "sites": [["Ca", "8f", 0.1253, 0.1808, 0.0897], ["Ca", "8f", 0.1973, 0.4425, 0.2641], ["Au", "4e", 0, 0.0047, 0.25], ["Ga", "4e", 0, 0.6344, 0.25]], "relaxed_in": "r²SCAN", "starting_structure": "a calculated one from the Alexandria database"}, "values": {"unscreened_plasma_energy_of_free_electrons_eV": 2.58, "least_unscreened_plasma_energy_over_polarisations_eV": 2.22, "polarisation_of_plasmon_and_onset": "in the direction in which the crystal conducts best", "lowest_plasmon_eV": 10.32, "interband_onset_eV": null, "reflectance_percent": {"450 nm": 61, "550 nm": 66, "633 nm": 66, "650 nm": 65}, "permittivity_at_633_nm": {"ε1": -9.1, "ε2": 11}, "interband_ε2": {"0.5 eV": 70, "0.75 eV": 45, "1 eV": 31, "1.25 eV": 21, "1.5 eV": 17, "2 eV": 10, "3 eV": 2.9, "5 eV": 4.0}, "plasmonic_quality_−ε1/ε2_at_633_nm": 0.84, "colour_CIELAB": {"L*": 85, "a*": -1, "b*": 4, "C*": 4}, "sunlight_absorbed_by_an_opaque_piece_percent": 35, "daylight_through_a_10_nm_film_percent": 44, "width_of_hyperbolic_range_eV": 0.0, "absorption_of_a_small_sphere_in_water_um2_per_um3": {"400 to 700 nm": 49, "700 to 1350 nm": 6.3}, "mean_interband_ε2_from_800_to_2500_nm": 34}, "ground_state": {"method": "r²SCAN", "program": "dft", "energy_above_hull_meV_per_atom": 55, "magnetic_order": "none"}, "notes_on_the_results": {"notes": ["The free electrons' plasma energy is 2.58 eV (2.9 at 20° from c, 2.5 at 55° from a and 2.2 along b). The plasmon is given for light polarised in the direction in which the crystal conducts best. That polarisation's ε₁ first rises through zero at 4.16 eV, but with an ε₂ of 2.3 that is too damped to count as a plasmon. With such a loss a zero counts only if its width is under a fifth of its energy, and this one's width is 2.24 eV. The lowest zero that is sharp, or has little loss, is the plasmon at 10.32 eV.", "Up to 8 eV, the mean ε₂ of the transitions between bands has a local peak of 4.6 at 5.4 eV. For light polarised in the direction in which the crystal conducts best, the ε₂ of the transitions between bands is already over 1 at 0.3 eV, the lowest energy that is looked at, so no onset is given. A clear window, in which it stays under 1 just above the plasmon, is looked for only where the plasmon lies under 5 eV.", "At 633 nm, depending on the polarisation, the reflectance runs from 62 to 69%, a contrast of 7 points.", "Between 0.5 and 5 eV, a small sphere of it in water absorbs with its most prominent peak at 3.08 eV, where its cross-section for each volume is 108 μm² per μm³ and ε is −2.9 + 2.6i for the polarisation that absorbs most. The sphere's plasmon needs ε₁ near −3.5 and a small ε₂.", "From 3.78 eV to 4.20 eV, ε₁ is negative for one polarisation and positive for another, and that is the widest of several such stretches. But to count as hyperbolic it has to be larger in size than ε₂ in both, and no such range is 0.05 eV wide. Within that stretch it comes nearest at 3.89 eV, where ε is −0.53 + 2.5i at 7° from c and 0.53 + 2.5i nearly perpendicular to the bc plane."]}, "run_times": {"this_property": ["r²SCAN single point with independent-particle optics (12 atoms, 175 k-points, 215 bands, k·p interpolation between the k-points): 93 s on 16 vCPUs (Intel Xeon)."]}}